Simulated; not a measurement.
{"formula": "Ce2Co3Ge5", "space_group": "Ibam", "property": "plasma frequency and Fermi velocity", "method": {"name": "r²SCAN", "program": "The DFT code and BoltzTraP2 26.3.1", "known_error": "In our tests on 28 metals, its plasma frequencies missed the measured ones by 13% in the median and were mostly too high, most of all in the magnets Fe and FeSn, at 1.7 and 2.6 times the measured."}, "notes": ["BoltzTraP2 interpolated the bands from 6141 irreducible k-points. The sums over the Fermi surface are at 300 K, without spin–orbit coupling. The plasma frequency is Drude's, unscreened. All electrons are taken to have one mean free path λ, which isn't calculated. Correlations that make electrons heavier are left out.", "These are the figures of the magnetic order that is given, and can change much with that order.", "Where Ce's 4f states lie at the Fermi level, their correlation can make the real velocity and plasma frequency far lower.", "The remaining notes are on the crystal's structure and ground state.", "r²SCAN leaves the 4f electron of trivalent Ce at the Fermi level, which can make an insulator a metal. A partly filled 4f shell has several states in r²SCAN, and a calculation can end in one that is up to 0.1 eV per atom above the lowest. r²SCAN puts the magnetic metals Cr, Fe and Co too low in energy beside many of their compounds, so one that has been made can seem unstable, most of all where that element is among its competing phases.", "r²SCAN can give a metal moments that are too large, or that the real one lacks, and can choose the wrong order."], "caution": "The crystal's structure or ground state is in some doubt; see the notes after the results.", "values": {"plasma_frequency_eV": 1.88, "rms_fermi_velocity_1e5_m_per_s": 1.89, "resistivity_times_mean_free_path_1e-16_ohm_m2": 38.1, "lowest_plasma_frequency_eV": 1.57, "highest_plasma_frequency_eV": 2.05, "resistivity_times_mean_free_path_along_best_axis_1e-16_ohm_m2": 30.3, "resistivity_times_mean_free_path_along_worst_axis_1e-16_ohm_m2": 51.4, "spin_polarisation_of_current_percent": -63}, "structure": {"cell": {"a": 9.715, "b": 11.713, "c": 5.88}, "sites": [["Ce", "8j", 0.2381, 0.3672, 0], ["Co", "4a", 0, 0, 0.25], ["Co", "8j", 0.1105, 0.6365, 0], ["Ge", "4b", 0.5, 0, 0.25], ["Ge", "8g", 0, 0.2365, 0.25], ["Ge", "8j", 0.1555, 0.1001, 0]], "relaxed_in": "r²SCAN", "starting_structure": "a calculated one from the Materials Project"}, "ground_state": {"method": "r²SCAN", "program": "dft", "energy_above_hull_meV_per_atom": 2, "magnetic_order": "ferrimagnetic", "kind_of_order_is_decided_in_this_method": false}, "notes_on_the_results": {"notes": ["The plasma frequency is 2.05 eV along c, 1.99 along b and 1.57 along a, with a root mean square of 1.88.", "The resistivity times λ is 30.3 × 10⁻¹⁶ Ω m² along c, 38.1 along b and 51.4 along a, with a harmonic mean of 38.1.", "The mean plasma frequency is 0.81 eV for the majority spin and 1.70 eV for the minority spin, which add in squares. In these sums the two spins have 0.48 and 0.15 states per eV and atom, with root-mean-square velocities of 0.93 and 3.50 × 10⁵ m/s. With one relaxation time, the current's spin polarisation is 63%, in favour of the minority spin.", "The remaining notes are on the crystal's structure and ground state.", "The magnetic order is undecided, since the lowest states are too close to rank with confidence.", "In its magnetic order, a distortion shifts atoms by up to 0.01 Å, which is averaged out in the structure that is given."]}, "run_times": {"this_property": ["r²SCAN single point with band energies, 33 runs (20 atoms, 288 k-points, spin-polarised): from 95 s (bands at 51 k-points) to 5.0 min (bands at 383 k-points) on 16 vCPUs (AMD EPYC), summing to 2.2 h.", "BoltzTraP2, band interpolation and Boltzmann transport, 5 runs (20 atoms): from 6 s (25 bands, 51 irreducible k-points) to 34 s (26 bands, 1,976 irreducible k-points) on 4 vCPUs (AMD EPYC), summing to 68 s.", "BoltzTraP2, band interpolation and Boltzmann transport (20 atoms, 26 bands, 6,141 irreducible k-points): 2.1 min on 32 vCPUs (AMD EPYC).", "Together these used 37 vCPU-hours."]}}